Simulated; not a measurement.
{"property": "XPS core-level shifts at a defect", "host": "monoclinic HfO₂", "formula": "HfO2", "space_group": "P2_1/c", "defect": "Ca on a site of Hf next to an interstitial Li", "symbol": "Ca_Hf–Li_i(-1)", "charge": -1, "series": ["Core-level shifts of Li in monoclinic HfO₂", "Core-level shifts of Ca in monoclinic HfO₂", "Core-level shifts of the host's atoms around a guest on a site of Hf next to an interstitial Li in monoclinic HfO₂"], "method": "Every value is calculated by DFT, and not measured, in the plane-wave PAW program VASP 6.6.1. The cell has 144 sites, on a lattice from r²SCAN in our DFT code, with one mean-value k-point, a cutoff of 410 eV and the PAW files Ca_sv, Hf_sv_GW, Li_GW and O. The start is the lowest state of this charge in an earlier search of many sites, shapes and spins, in r²SCAN and HSE06. Its relaxation is in the meta-GGA r²SCAN, as a closed shell. That state's bonds, charges and core levels are used to choose at most three atoms, within 5.5 Å of the defect. On that structure, r²SCAN, the screened hybrid HSE06 and the GGA PBEsol give each one's binding energy as the difference of two total energies (ΔSCF), without and with a whole core hole. Its electron leaves the cell, the valence electrons relax, and the atoms and the other core electrons are held. The hole has no spin, and there is no spin–orbit coupling. Such an energy holds a constant of the PAW file, so only its shift is given, from a reference in the same supercell. Our own code aligns each cell with the perfect one by its far atoms' core levels, and takes out the potential of a charged defect's images, as Kumagai and Oba's point charges (Phys. Rev. B 89, 195205) in the crystal's calculated static permittivity. Bader charges are from critic2, with the smooth valence density summed in the whole density's basins, so they can differ from all-electron ones. The warm-ups start from neutral atoms' density, which in a charged cell draws a harmless warning from VASP's mixer (BRMIX).", "definitions": "A positive shift is to a higher binding energy. It's that between two peaks of one sample, with one Fermi level, in the limit of few defects. A defect that moves the Fermi level also moves all the peaks together, which isn't counted. A charged defect's own potential is counted, with no screening by free carriers or by a nearby defect of the other sign. The initial-state part is from the Kohn–Sham core level in the ground state, and the screening part is the rest, which is negative where the electrons screen the hole better than at the reference. The final state is the one that an SCF with a closed shell reached, and there are no satellites, widths or intensities. Few atoms lie beside a dilute defect, so a shift doesn't show that its peak could be seen. A small v is a vacancy.", "lab_check": "This method missed its lab check, whose mark was a mean miss of 25%. On 36 shifts of a host's atom with one or two known bonds changed, r²SCAN's mean miss was 0.63 eV, or 56% of the measured shifts' mean size (59% in HSE06 and 52% in PBEsol). Of the 34 that were measured at 0.3 eV or more, it gave 33 the right sign and 1 almost no shift, but it gave the smaller shift of Si–H in silicon the wrong sign. All are lines of O, C, Si, Ge or As, so no metal's line was checked, and none was measured at a lone defect in a bulk crystal. They are of the same bond at a surface, at an interface or in a film, where its strain, screening and charge differ. Our shift was too large in 13 of the 14 where our defect was charged (mostly O–H), and too small in 15 of the 22 where it was neutral. On 6 shifts between two forms of a guest, mostly in heavily doped or implanted samples, r²SCAN's mean miss was 2.55 eV (89%), with every sign right. Most of that miss is from two shifts in SiO₂ between forms of opposite charge, which it made about 2.5 times too large.", "known_error": "In our tests in r²SCAN, a cell about twice as large moved 35 shifts at 16 charged defects by a mean 0.02 eV (1.5% of their mean size) and at most 0.08, and 12 shifts at 6 neutral ones by a mean 0.04 eV (6%) and at most 0.15, at a deep defect in silicon. A cutoff of 600 eV with harder PAW files for the light elements moved 20 shifts by a mean 0.01 eV (0.7%). Like atoms' core levels in the perfect cells differ by up to 0.04 eV, and mostly by under 0.01, so a shift of under 0.1 eV means little. Searching 61 defects again, with three times the random moves, found a lower state at 7 of their 183 stable charges (4%).", "lines": [{"line": "Li 1s", "atom": "Li1", "which": "the defect's own Li", "neighbours_in_r²SCAN": "5 O at 1.89 to 2.26 Å, 1 Ca at 2.33 Å and 1 Hf at 2.63 Å", "Bader_charge_in_r²SCAN_e": 0.84, "against": "the line of Li_Hf(-3) in the same crystal", "shift_eV": {"r²SCAN": 0.94, "HSE06": 0.9, "PBEsol": 0.81}, "agreement_between_methods": "The three methods agree on the sign. They span 0.13 eV, or 15% of their mean size.", "parts_in_r²SCAN_eV": {"initial_state": 1.54, "screening": -0.6}, "alignment_and_images_included_in_r²SCAN_eV": 0.48, "reference_sites_in_r²SCAN": [{"neighbours": "6 O at 1.94 to 2.52 Å", "Bader_charge_e": 0.89}]}, {"line": "Ca 2p", "atom": "Ca2", "which": "the defect's own Ca", "neighbours_in_r²SCAN": "7 O at 2.22 to 2.41 Å and 1 Li at 2.33 Å", "Bader_charge_in_r²SCAN_e": 1.52, "against": "the line of Ca_Hf(-2) in the same crystal", "shift_eV": {"r²SCAN": 0.23, "HSE06": 0.25, "PBEsol": 0.2}, "agreement_between_methods": "The three methods agree on the sign. They span 0.05 eV, or 22% of their mean size.", "parts_in_r²SCAN_eV": {"initial_state": 0.36, "screening": -0.13}, "alignment_and_images_included_in_r²SCAN_eV": 0.2, "reference_sites_in_r²SCAN": [{"neighbours": "7 O at 2.20 to 2.40 Å", "Bader_charge_e": 1.56}]}, {"line": "O 1s", "atom": "O6", "which": "the O whose bonds the defect changes most, or one of several such, which is on or near a site of its own, 2.0 Å from the nearest part of the defect", "neighbours_in_r²SCAN": "2 Hf at 1.99 to 2.07 Å, 1 Li at 2.04 Å and 1 Ca at 2.26 Å", "Bader_charge_in_r²SCAN_e": -1.32, "against": "the line of O on the same kind of site in the perfect crystal", "shift_eV": {"r²SCAN": -0.64, "HSE06": -0.66, "PBEsol": -0.61}, "shift_from_the_mean_line_of_all_its_sites_eV": {"r²SCAN": -0.88, "HSE06": -0.92, "PBEsol": -0.85}, "agreement_between_methods": "The three methods agree on the sign. They span 0.05 eV, or 8% of their mean size.", "parts_in_r²SCAN_eV": {"initial_state": -0.7, "screening": 0.06}, "alignment_and_images_included_in_r²SCAN_eV": -0.23, "reference_sites_in_r²SCAN": [{"share": 0.5, "neighbours": "4 Hf at 2.14 to 2.25 Å", "Bader_charge_e": -1.35, "shift_from_the_mean_eV": 0.24}, {"is_this_atom's": true, "share": 0.5, "neighbours": "3 Hf at 2.04 to 2.14 Å", "Bader_charge_e": -1.29, "shift_from_the_mean_eV": -0.24}]}], "structure_in_r²SCAN": {"shape": "One Li lies between the sites, with 5 O at 1.89 to 2.26 Å, 1 Ca at 2.33 Å and 1 Hf at 2.63 Å. One Ca lies on a 7-fold site of Hf, with 7 O at 2.22 to 2.41 Å and 1 Li at 2.33 Å. Those two atoms are 2.33 Å apart.", "largest_force_eV_per_Å": 0.02, "triplet_above_the_closed_shell_at_this_structure_and_k_point_eV": 4.7, "nearest_and_most_shifted_atoms": {"columns": "atom, x, y and z (Å from the defect's middle), Bader charge (e), and initial-state shift (eV; Ca 2p, Hf 4f, Li 1s and O 1s) from its own site in the perfect crystal, or for one of the defect's own atoms from its reference", "rows": ["Li1 0.753 0.204 -0.864 +0.84 +1.54", "Ca2 -0.752 -0.204 0.865 +1.52 +0.36", "O3 1.585 1.712 -1.638 -1.35 -0.01", "O4 1.031 -0.760 -2.574 -1.34 -0.06", "O5 1.264 0.868 0.934 -1.33 -0.59", "O6 0.653 -1.685 -0.110 -1.32 -0.70", "O7 -2.331 -1.433 1.835 -1.35 -0.65", "O8 0.195 -0.890 2.776 -1.29 -0.60", "O9 -1.797 1.461 1.979 -1.34 -0.45", "O10 -1.212 1.321 -0.801 -1.38 -0.49", "O11 -1.803 -1.311 -1.001 -1.35 -0.59", "Hf12 2.868 0.256 -2.420 +2.62 -0.05", "Hf13 -0.157 -2.354 -1.897 +2.64 -0.25", "Hf14 2.351 2.408 0.274 +2.63 -0.27", "Hf15 -0.161 2.848 -1.924 +2.64 -0.17", "O16 3.411 -1.206 -0.962 -1.36 -0.09", "Hf17 -1.030 -2.356 3.343 +2.63 -0.38"]}, "references": {"Ca_Hf(-2)": "One Ca lies on a 7-fold site of Hf, with 7 O at 2.20 to 2.40 Å.", "Li_Hf(-3)": "One Li lies on a 7-fold site of Hf, with 6 O at 1.94 to 2.52 Å."}, "primitive_cell_Å": ["5.1136 0.0000 -0.0068", "0.0000 5.1816 0.0000", "-0.8647 0.0000 5.2237"], "supercell_matrix": [[-1, 2, -1], [1, 2, 1], [2, -1, -1]], "nearest_image_Å": 12.4}, "run_times": ["r²SCAN relaxation in VASP, with core levels and a triplet's single point, 3 runs (144 to 145 atoms): 676 to 791 s each on 16 vCPUs (AMD EPYC, Intel Xeon).", "r²SCAN relaxation of the perfect cell in VASP, with core levels and Bader charges (144 atoms): 341 s on 16 vCPUs (AMD EPYC).", "r²SCAN single point in VASP, and its Bader charges in critic2, 4 runs (144 to 145 atoms): 232 to 274 s each on 16 vCPUs (AMD EPYC, Intel Xeon).", "r²SCAN single points without a core hole and with each, in VASP, from a semilocal warm-up, 4 runs (144 to 145 atoms): 543 to 1,395 s each on 16 vCPUs (AMD EPYC, Intel Xeon).", "HSE06 single point without a core hole, in VASP, from a semilocal warm-up, 4 runs (144 to 145 atoms): 1,096 to 1,611 s each on 16 vCPUs (AMD EPYC, Intel Xeon).", "HSE06 single point with a core hole, in VASP, from a semilocal warm-up, 7 runs (144 to 145 atoms): 1,099 to 2,272 s each on 16 vCPUs (AMD EPYC, Intel Xeon).", "PBEsol single points without a core hole and with each, in VASP, from a semilocal warm-up, 4 runs (144 to 145 atoms): 310 to 626 s each on 16 vCPUs (AMD EPYC, Intel Xeon).", "PBEsol single point without a core hole, in VASP, from a semilocal warm-up (144 atoms): 222 s on 16 vCPUs (AMD EPYC)."]}